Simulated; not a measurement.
{"formula": "NiCu4Sn", "space_group": "Pmmn", "property": "band gap", "method": {"name": "HSE06, without phonons or spin–orbit coupling", "program": "dft", "known_error": "In our tests HSE06 closed several narrow gaps, of up to 0.3 eV, and an optical one of 0.75 eV. A zero can also be false where the real crystal has a lower symmetry."}, "structure": {"origin_choice": 2, "cell": {"a": 3.795, "b": 7.841, "c": 5.186}, "sites": [["Ni", "2a", 0.25, 0.25, 0.1193], ["Cu", "4e", 0.25, 0.5777, 0.1155], ["Cu", "4e", 0.25, 0.5849, 0.6436], ["Sn", "2a", 0.25, 0.25, 0.6205]], "relaxed_in": "r²SCAN", "starting_structure": "a calculated one from the Alexandria database"}, "values": {"band_gap_eV": 0.0, "band_gap_with_spin_orbit_eV": null}, "ground_state": {"method": "r²SCAN", "program": "dft", "energy_above_hull_meV_per_atom": 107, "band_gap_eV": 0.0, "band_gap_with_spin_orbit_eV": 0.0, "magnetic_order": "none"}, "notes_on_the_results": {"notes": ["HSE06 with spin–orbit coupling wasn't run, since so plain a metal would have no gap with it either."]}, "run_times": {"this_property": ["HSE06 single point with band energies (12 atoms, 108 k-points, bands at 12 k-points): 32 s on 16 vCPUs (Intel Xeon)."]}}